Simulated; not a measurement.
{"formula": "Sr2Pt3AuGe4", "space_group": "P-4m2", "property": "orbital make-up of the electronic states", "method": {"name": "r²SCAN, with Löwdin's projections of the states", "program": "our DFT code", "known_error": "In our tests on 61 crystals, our DFT code and VASP agreed within 0.05 eV on a centre and 1 point on a share nine times in ten, but another choice of orbitals often changes a share by 10 to 60% of itself, and typically moves a centre by 0.1 eV, or by 0.3 for an early metal's d and 0.7 for a metal's p."}, "notes": ["Our DFT code projects the states on free atoms' orbitals, made orthogonal by Löwdin's method, and our own script averages over energy, so counts and shares are approximate.", "A shell's centre is the mean energy of the middle 80% of its filled states, over all its element's atoms, and its marks are the means around their 10% and 90% points. Its count includes its share of the bonds, so a formally empty shell has one too.", "Energies are from the Fermi level, and states are counted down to −12 eV, or −17 for Ge 4s and Ge 4p. A shell may have gaps between its marks, so its centre is a mean and needn't be a level. Weight in a distant band can pull a mark far out, and the centre too.", "Densities of states are of both spins, and are converged to about 5%, except beside narrow peaks and in dips. Those at the Fermi level are averaged over about 0.1 eV, so beside a steep edge they take in its tail.", "The rest of the states lies in shells that aren't named, such as most elements' outer s, or in no orbital, as between the atoms. Most metals' empty p shells aren't projected on, so their neighbours' counts and shares take in part of that weight.", "The empty d shell of Sr is projected on for the shares, and not for the counts.", "The d shell of Sr is wide enough to take in part of the neighbours' states, so its weight at the Fermi level can be too high.", "These states are calculated without spin–orbit coupling, which would split Au 5d and Pt 5d."], "structure": {"cell": {"a": 4.467, "c": 10.054}, "sites": [["Sr", "2g", 0, 0.5, 0.2539], ["Pt", "1a", 0, 0, 0], ["Pt", "2g", 0, 0.5, 0.6183], ["Au", "1b", 0.5, 0.5, 0], ["Ge", "1c", 0.5, 0.5, 0.5], ["Ge", "1d", 0, 0, 0.5], ["Ge", "2g", 0, 0.5, 0.8682]], "relaxed_in": "r²SCAN", "starting_structure": "a calculated one from the Alexandria database"}, "values": {"filled_shells": {"Pt 5d": {"electrons_per_atom": 9.1, "centre_eV": -3.7, "lower_mark_eV": -5.6, "upper_mark_eV": -1.8}, "Au 5d": {"electrons_per_atom": 9.6, "centre_eV": -5.25, "lower_mark_eV": -6.3, "upper_mark_eV": -3.4}, "Ge 4s": {"electrons_per_atom": 1.6, "centre_eV": -8.92, "lower_mark_eV": -10.8, "upper_mark_eV": -2.3}, "Ge 4p": {"electrons_per_atom": 3.0, "centre_eV": -3.53, "lower_mark_eV": -6.4, "upper_mark_eV": -0.5}}, "states_at_the_fermi_level_per_eV_per_atom": 0.4, "mean_states_per_eV_per_atom_in_ranges_from_the_fermi_level": {"−1.5 to 0 eV": 0.48, "−0.3 to 0 eV": 0.4, "0 to 0.3 eV": 0.41, "0 to 1.5 eV": 0.36}, "shares_at_the_fermi_level_percent": {"Ge 4p": 45, "Pt 5d": 21, "Sr 4d": 19, "Ge 4s": 4, "Au 5d": 3, "the rest": 8}, "states_at_the_fermi_level_per_eV_per_atom_of_its_element": {"Sr 4d": 0.39, "Pt 5d": 0.28, "Au 5d": 0.14, "Ge 4s": 0.04, "Ge 4p": 0.45}}, "ground_state": {"method": "r²SCAN", "program": "our DFT code", "energy_above_hull_meV_per_atom": 6, "magnetic_order": "none"}, "notes_on_the_results": {"notes": ["Within 1.5 eV of the Fermi level the density of states, per eV and atom and averaged over about 0.1 eV, is highest (0.55) at −0.95 eV. Within 1.5 eV of the Fermi level it is lowest (0.21) at the upper end of that range."]}, "run_times": {"this_property": ["Our DFT code, r²SCAN single point with density of states, 2 runs (10 atoms, 256 k-points, 1,575-point k-mesh for the density of states): 37 to 41 s each on 16 vCPUs (AMD EPYC).", "Of these, the runs added for the analysis of the shells (methods run: r²SCAN) used 11 vCPU-minutes.", "Of these, the runs added for the analysis of the Fermi level (methods run: r²SCAN) used 9.9 vCPU-minutes.", "A calculation may also rest on runs that weren't added for it."]}}